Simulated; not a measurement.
{"material": "amorphous SiO₂/largely crystalline HfO₂ with an oxide layer of 75% Li and 25% Pb", "family": "dipole layers between amorphous silica and largely crystalline hafnia", "design": {"dopant": "Li", "codopant": "Pb", "share": 25}, "added_cations_1e14_per_cm2": {"Li": 5.44, "Pb": 1.81}, "method": "Learned potentials made this structure. NEP89 quenched the two films, and PET-MAD relaxed them, and then, with every mass set to 25 u, melted the middle of the stack at 5000 K, held it at 3200 K for 4.5 ps, cooled it to 1400 K in 9 ps and then to 100 K, and relaxed it. r²SCAN at 500 eV (PAW, Γ point, dipole correction) then relaxed it for up to 12 steps, towards 0.12 eV/Å. Atoms tagged 0 stayed where the potentials put them, and those tagged 2 moved as one body. The undoped stacks' and crystalline oxides' values were calculated beforehand in the DFT code, with the same PAW files. A threshold shift is the vacuum step of a blank, which is the same stack with a layer of HfO₂, less this stack's.", "check_against_measurements": "This method missed its check: for six elements, differences between mean shifts were 0.32 V off, where 0.25 was allowed and predicting no change gives 0.44. That supports a large change's direction, and not its size. The other quantities are unchecked. No measured shift was compared for Li. No measured shift was compared for Pb.", "limits": "There is no silicon channel, gate metal or fixed charge, and the layer was put at the interface by hand. The potentials have no explicit long-range electrostatics. PET-MAD's energies favour large dipoles more than r²SCAN's do, so it probably exaggerates differences between layers. The slab's free faces can set its gap. The melt's height is fixed by an assumed volume for each oxide, which the added thickness mostly repeats.", "note": "This is one small glass. Its step scatters from glass to glass by 0.6 to 1.2 V, depending on the layer, so only the mean of many is a prediction. A state's shares are as the DFT code divides it among the atoms, and another division would give other shares.", "zero_of_the_shifts": "The blank only adds HfO₂ to HfO₂, which should shift nothing, yet its vacuum step lies 0.26 ± 0.05 V from that of the stack with no layer, for an unknown cause. So the zero of these shifts is unsure by about that much, and those from the blank were mostly more negative than the measured ones.", "threshold_shift_of_all_cells_V": {"mean": -0.996, "standard_error": 0.079, "cells": 126, "mean_from_the_stack_with_no_layer": -0.726}, "r2SCAN": {"vacuum_step_hafnia_less_silica_eV": -1.097, "slab_gap_eV": 3.955, "highest_filled_state_shares": {"Si": 0.04, "O": 0.73, "Hf": 0.01, "Pb": 0.2, "Li": 0.01}, "lowest_empty_state_shares": {"Si": 0.0, "O": 0.39, "Hf": 0.61, "Pb": 0.0, "Li": 0.0}, "threshold_shift_V": -0.925, "largest_force_left_eV_per_angstrom": 0.097, "dopants": {"Li": {"effective_coordination_number": 3.1, "oxygen_bond_angstrom": 1.952, "share_of_its_oxygens_on_Si": 0.65, "share_of_its_oxygens_on_Hf": 0.47}, "Pb": {"effective_coordination_number": 3.91, "oxygen_bond_angstrom": 2.378, "share_of_its_oxygens_on_Si": 0.62, "share_of_its_oxygens_on_Hf": 0.5}}, "Si_O_Si_bridges": 43, "oxygens_on_one_Si": 10, "O_O_bonds": 0}, "structure_from_the_learned_potentials": {"cell_angstrom": [10.5, 10.5, 28.0], "elements": "Si O O Si O O Si O O O O O O O O O O O Si Si O Si O O O O Si Si O O Si O O Si Si O Si O Si Si O O O O Si Si O O O O O O O Si Si O O O Si Si Si O O Si O O O Si O O O Si O Hf Hf O Hf O O O Hf O O Hf O O O O O O Hf Hf Hf O O O O Hf O Hf Hf O O Hf Hf O O Hf O Hf Hf O Hf O Hf O Hf O O O O O Hf O O Hf O O O Hf O O O O O O O O O O O Hf O Hf O Pb O Li Li Li O O Pb Li Li O Li", "tags": "1101100101110010011011110110010001000101000001111001001000110110100010101112221221122122211212112222111212211222211211112211221211212112212211121111111111111", "positions_angstrom": [[5.16, 9.754, 11.002], [3.21, 6.326, 10.0], [6.627, 9.704, 5.417], [9.529, 1.538, 14.093], [9.154, 6.378, 11.451], [6.718, 4.893, 7.611], [4.509, 2.993, 8.324], [5.907, 2.87, 9.169], [7.6, 8.615, 7.708], [7.964, 2.153, 13.985], [3.795, 5.056, 12.37], [6.399, 9.635, 9.894], [5.556, 5.339, 5.273], [1.045, 4.351, 5.934], [3.928, 9.81, 9.906], [8.348, 3.036, 8.274], [1.243, 9.675, 5.548], [7.438, 4.657, 10.26], [0.137, 6.352, 10.774], [0.204, 8.68, 6.324], [5.081, 8.433, 11.934], [6.152, 7.833, 13.05], [9.996, 0.808, 12.706], [0.607, 7.776, 10.186], [4.457, 6.346, 7.393], [7.26, 8.985, 13.367], [2.71, 5.33, 11.257], [7.862, 9.688, 6.494], [9.864, 2.401, 6.237], [2.085, 3.888, 10.706], [4.021, 10.445, 8.433], [7.293, 3.114, 5.826], [2.915, 6.08, 5.3], [0.741, 3.623, 9.826], [3.371, 5.82, 8.456], [4.822, 3.277, 6.744], [7.117, 3.914, 8.854], [8.89, 8.912, 9.873], [1.555, 5.878, 6.19], [7.593, 6.128, 10.983], [3.652, 4.265, 8.873], [3.831, 10.454, 5.313], [1.917, 5.953, 7.771], [3.85, 1.557, 8.523], [6.113, 4.17, 6.272], [9.793, 1.088, 11.072], [7.079, 7.094, 9.792], [2.103, 1.511, 16.846], [5.46, 0.618, 11.742], [1.891, 1.73, 6.166], [5.171, 9.845, 7.452], [10.399, 2.553, 10.67], [8.015, 0.734, 6.982], [0.844, 2.901, 6.67], [7.351, 3.183, 15.103], [9.223, 9.119, 5.816], [2.683, 10.059, 7.598], [0.941, 3.118, 8.284], [10.442, 9.089, 9.518], [7.445, 8.583, 9.308], [2.395, 0.167, 6.111], [1.312, 6.027, 11.863], [6.765, 6.434, 12.331], [8.362, 2.306, 6.803], [0.266, 0.012, 10.23], [4.749, 7.971, 5.394], [0.517, 7.113, 5.932], [4.431, 6.442, 5.779], [8.452, 4.37, 15.43], [0.293, 8.938, 7.931], [0.04, 5.104, 9.727], [5.069, 9.499, 5.853], [10.447, 9.118, 17.085], [6.272, 2.182, 18.473], [9.178, 0.205, 17.21], [3.704, 9.113, 20.907], [4.821, 7.365, 21.196], [6.186, 0.362, 22.668], [2.52, 7.349, 18.968], [3.702, 5.619, 20.908], [4.819, 0.364, 21.193], [10.425, 5.471, 16.973], [7.546, 0.538, 18.465], [7.484, 9.108, 22.297], [3.704, 2.116, 20.906], [10.413, 7.315, 18.966], [8.954, 5.611, 20.908], [6.23, 2.108, 20.71], [8.629, 0.358, 22.719], [5.93, 3.803, 14.716], [9.32, 7.359, 16.974], [2.236, 9.112, 22.301], [1.256, 5.593, 18.55], [3.38, 3.866, 22.72], [2.603, 5.865, 16.959], [5.021, 3.877, 19.018], [8.628, 3.856, 22.718], [4.818, 3.867, 21.194], [8.633, 7.36, 22.725], [7.481, 2.107, 22.294], [3.616, 0.349, 17.471], [9.37, 7.275, 15.074], [2.294, 3.757, 18.378], [2.233, 2.114, 22.296], [3.815, 7.406, 17.425], [0.937, 3.864, 22.67], [8.955, 9.108, 20.907], [1.246, 9.056, 18.643], [3.034, 3.648, 15.182], [10.073, 7.36, 21.199], [10.069, 3.859, 21.194], [0.984, 9.103, 20.716], [7.484, 5.609, 22.297], [5.078, 0.384, 19.052], [6.397, 9.311, 18.555], [3.385, 7.366, 22.727], [1.095, 2.045, 18.55], [7.946, 6.016, 17.702], [4.73, 2.098, 17.124], [7.868, 8.853, 17.229], [6.232, 9.106, 20.712], [6.192, 7.36, 22.67], [3.727, 3.993, 16.92], [5.531, 7.41, 14.475], [6.187, 3.863, 22.668], [2.233, 5.615, 22.3], [2.383, 0.322, 19.028], [0.98, 2.108, 20.712], [7.377, 2.524, 16.64], [8.981, 3.969, 17.443], [6.231, 5.61, 20.712], [5.106, 5.616, 16.98], [0.981, 5.608, 20.714], [10.362, 3.944, 19.075], [9.951, 2.145, 17.316], [3.379, 0.366, 22.718], [8.953, 2.107, 20.904], [5.12, 9.246, 17.025], [0.942, 7.359, 22.675], [0.938, 0.364, 22.669], [10.336, 0.273, 19.022], [6.301, 5.476, 18.635], [5.346, 7.395, 18.953], [10.069, 0.358, 21.194], [2.638, 9.047, 17.067], [4.224, 3.089, 13.276], [7.541, 3.78, 18.847], [6.59, 1.338, 10.362], [5.806, 5.698, 14.976], [7.255, 0.289, 12.453], [8.239, 1.032, 10.874], [0.037, 2.709, 14.478], [10.396, 5.222, 14.388], [1.606, 2.439, 15.307], [6.438, 8.796, 15.332], [9.315, 0.338, 15.208], [8.999, 8.833, 14.014]]}, "structure_after_r2SCAN": {"cell_angstrom": [10.5, 10.5, 28.0], "elements": "Si O O Si O O Si O O O O O O O O O O O Si Si O Si O O O O Si Si O O Si O O Si Si O Si O Si Si O O O O Si Si O O O O O O O Si Si O O O Si Si Si O O Si O O O Si O O O Si O Hf Hf O Hf O O O Hf O O Hf O O O O O O Hf Hf Hf O O O O Hf O Hf Hf O O Hf Hf O O Hf O Hf Hf O Hf O Hf O Hf O O O O O Hf O O Hf O O O Hf O O O O O O O O O O O Hf O Hf O Pb O Li Li Li O O Pb Li Li O Li", "tags": "1101100101110010011011110110010001000101000001111001001000110110100010101112221221122122211212112222111212211222211211112211221211212112212211121111111111111", "positions_angstrom": [[5.184, 9.738, 11.024], [3.239, 6.404, 9.96], [6.627, 9.704, 5.417], [9.976, 1.254, 13.764], [9.146, 6.438, 11.417], [6.718, 4.893, 7.611], [4.509, 2.993, 8.324], [5.904, 2.874, 9.174], [7.6, 8.615, 7.708], [8.434, 1.908, 13.618], [3.814, 5.216, 12.331], [6.407, 9.621, 9.907], [5.556, 5.339, 5.273], [1.045, 4.351, 5.934], [3.953, 9.839, 9.928], [8.348, 3.036, 8.274], [1.243, 9.675, 5.548], [7.443, 4.653, 10.263], [0.128, 6.431, 10.737], [0.204, 8.68, 6.324], [5.078, 8.419, 11.976], [6.148, 7.762, 13.04], [10.282, 0.544, 12.339], [0.611, 7.869, 10.202], [4.457, 6.346, 7.393], [7.371, 8.789, 13.311], [2.729, 5.438, 11.222], [7.862, 9.688, 6.494], [9.864, 2.401, 6.237], [2.081, 3.998, 10.69], [4.021, 10.445, 8.433], [7.293, 3.114, 5.826], [2.915, 6.08, 5.3], [0.75, 3.701, 9.795], [3.371, 5.82, 8.456], [4.822, 3.277, 6.744], [7.117, 3.914, 8.854], [8.898, 8.943, 9.884], [1.555, 5.878, 6.19], [7.602, 6.12, 10.979], [3.652, 4.265, 8.873], [3.831, 10.454, 5.313], [1.917, 5.953, 7.771], [3.85, 1.557, 8.523], [6.113, 4.17, 6.272], [9.855, 1.12, 10.863], [7.077, 7.105, 9.812], [2.699, 1.22, 16.308], [5.544, 0.58, 11.782], [1.891, 1.73, 6.166], [5.171, 9.845, 7.452], [10.411, 2.637, 10.641], [8.015, 0.734, 6.982], [0.844, 2.901, 6.67], [7.893, 3.042, 14.661], [9.223, 9.119, 5.816], [2.683, 10.059, 7.598], [0.941, 3.118, 8.284], [10.438, 9.14, 9.471], [7.463, 8.585, 9.309], [2.395, 0.167, 6.111], [1.326, 6.132, 11.803], [6.725, 6.335, 12.336], [8.362, 2.306, 6.803], [0.278, 0.149, 9.887], [4.749, 7.971, 5.394], [0.517, 7.113, 5.932], [4.431, 6.442, 5.779], [9.041, 4.177, 14.94], [0.293, 8.938, 7.931], [0.035, 5.182, 9.688], [5.069, 9.499, 5.853], [11.128, 8.828, 16.574], [6.901, 1.939, 17.966], [9.828, -0.104, 16.793], [4.402, 8.852, 20.363], [5.519, 7.103, 20.652], [6.884, 0.1, 22.124], [3.217, 7.068, 18.278], [4.4, 5.357, 20.364], [5.517, 0.102, 20.65], [11.097, 5.218, 16.466], [8.186, 0.291, 17.943], [8.182, 8.846, 21.753], [4.402, 1.854, 20.362], [11.108, 7.042, 18.449], [9.652, 5.349, 20.364], [6.928, 1.846, 20.166], [9.327, 0.096, 22.175], [6.484, 3.656, 14.221], [9.987, 7.086, 16.473], [2.934, 8.85, 21.757], [1.992, 5.354, 17.984], [4.078, 3.604, 22.176], [3.302, 5.582, 16.304], [5.675, 3.618, 18.491], [9.326, 3.595, 22.174], [5.516, 3.605, 20.65], [9.331, 7.098, 22.181], [8.179, 1.846, 21.75], [4.265, 0.101, 16.923], [9.962, 7.002, 14.573], [2.969, 3.496, 17.796], [2.931, 1.852, 21.752], [4.564, 7.149, 16.581], [1.635, 3.603, 22.126], [9.653, 8.846, 20.363], [1.984, 8.748, 18.084], [3.648, 3.247, 14.614], [10.771, 7.098, 20.655], [10.767, 3.598, 20.651], [1.682, 8.841, 20.173], [8.182, 5.347, 21.753], [5.727, 0.148, 18.539], [7.031, 9.067, 18.05], [4.083, 7.105, 22.183], [1.734, 1.785, 17.999], [8.63, 5.738, 17.226], [5.363, 1.84, 16.593], [8.514, 8.551, 16.767], [6.93, 8.844, 20.169], [6.89, 7.098, 22.126], [4.385, 3.707, 16.329], [5.568, 7.281, 14.507], [6.885, 3.601, 22.124], [2.931, 5.353, 21.756], [3.057, 0.044, 18.486], [1.678, 1.846, 20.168], [7.926, 2.406, 16.187], [9.61, 3.718, 16.982], [6.929, 5.348, 20.168], [5.816, 5.274, 16.41], [1.679, 5.346, 20.17], [11.049, 3.678, 18.536], [10.531, 1.861, 16.839], [4.077, 0.104, 22.174], [9.651, 1.845, 20.36], [5.823, 9.126, 16.495], [1.64, 7.097, 22.131], [1.636, 0.102, 22.125], [11.023, 0.001, 18.514], [6.948, 5.221, 18.095], [6.014, 7.145, 18.32], [10.767, 0.097, 20.651], [3.34, 8.803, 16.454], [4.749, 3.178, 12.685], [8.204, 3.524, 18.396], [6.629, 1.254, 10.263], [6.434, 5.518, 14.512], [7.42, 0.37, 12.43], [8.291, 1.086, 10.769], [0.563, 2.352, 14.115], [11.114, 4.909, 14.053], [2.24, 2.015, 14.706], [7.07, 8.67, 15.169], [9.739, 0.007, 14.796], [9.301, 8.546, 13.628]]}, "run_times": ["melt and quench of 2 cells with the learned potential PET-MAD, 64 runs (157 atoms): 3,296 to 5,521 s each on 4 vCPUs (AMD EPYC, Intel Xeon).", "r²SCAN relaxation, 126 runs (157 atoms): 100 to 691 s each on 16 vCPUs (AMD EPYC, Intel Xeon).", "HSE06 single point, 4 runs (157 atoms): 333 to 671 s each on 16 vCPUs (AMD EPYC, Intel Xeon)."]}